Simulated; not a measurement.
{"formula": "MnFe2CuN", "space_group": "P4/mmm", "property": "electric field gradients and quadrupole couplings", "method": {"name": "r²SCAN", "program": "dft", "known_error": "In our tests on 74 crystals, none a known magnet or with a U, 83 quadrupole couplings lay typically 10% from the measured ones, but small ones can be far off, and in four salts with nearly degenerate d orbitals Fe's Mössbauer splittings were mostly 1.6 to 3 times too large."}, "notes": ["The gradients are for atoms at rest. Vzz is the tensor's principal value of largest size. A coupling is the size of eQVzz/h, for the isotope's tabulated quadrupole moment Q (Stone, IAEA, INDC(NDS)-0833, 2021).", "The gradients are those of the magnetic state, whose order, uneven filling of the orbitals or slight distortion can give a site a gradient or an asymmetry that the structure's symmetry forbids. Where it makes a site's atoms differ, the largest is given. An NQR line leaves out the hyperfine field of that order, which would split it.", "The remaining notes are on the crystal's structure and ground state.", "r²SCAN can give a metal moments that are too large, or that the real one lacks, and can choose the wrong order.", "r²SCAN puts the magnetic metals Cr, Fe and Co too low in energy beside many of their compounds, so this crystal's energy above the hull may be too high."], "caution": "Some of these results are doubtful; see the notes after them.", "structure": {"cell": {"a": 3.766, "c": 3.971}, "sites": [["Mn", "1a", 0, 0, 0], ["Fe", "2e", 0, 0.5, 0.5], ["Cu", "1c", 0.5, 0.5, 0], ["N", "1b", 0, 0, 0.5]], "relaxed_in": "r²SCAN", "starting_structure": "a calculated one from the Alexandria database"}, "values": {"sites": {"Mn": {"Vzz_1e21_V_per_m2": -5.01, "asymmetry": 0.0, "isotope": "55Mn", "quadrupole_coupling_size_MHz": 40.0, "highest_NQR_line_MHz": 12.0}, "Fe": {"Vzz_1e21_V_per_m2": -5.01, "asymmetry": 0.25}, "Cu": {"Vzz_1e21_V_per_m2": 0.12, "asymmetry": 0.0, "Vzz_axis": "along c", "isotope": "63Cu", "quadrupole_coupling_size_MHz": 0.665, "highest_NQR_line_MHz": 0.332}, "N": {"Vzz_1e21_V_per_m2": 0.65, "asymmetry": 0.0, "isotope": "14N", "quadrupole_coupling_size_MHz": 0.321, "highest_NQR_line_MHz": 0.241}}}, "ground_state": {"method": "r²SCAN", "program": "dft", "energy_above_hull_meV_per_atom": 124, "magnetic_order": "ferromagnetic"}, "notes_on_the_results": {"notes": ["At Cu, a coarser mesh of k-points changes the gradient by 20%.", "By Löwdin's projections, Cu's d orbitals hold 9.74 electrons, and dxy + dx²−y² − (dxz + dyz)/2 − dz² is 0.00, with z along the axis of Vzz. These counts move charge from anions to cations, so they compare only between sites with like neighbours, and to about 0.03 electron. A positive imbalance makes Vzz more positive, but uneven p orbitals, which aren't counted, often outweigh it.", "At Mn, Fe and N, a coarser mesh of k-points may change the gradient by up to a quarter, or by 0.04 × 10²¹ V/m² where it is small."]}, "run_times": {"this_property": ["r²SCAN single point with electric field gradients (5 atoms, 6,776 k-points, spin-polarised): 48 s on 16 vCPUs (AMD EPYC).", "r²SCAN single point with electric field gradients (5 atoms, 3,168 k-points, spin-polarised): 86 s on 4 vCPUs (AMD EPYC).", "r²SCAN single point (5 atoms, 2,000 k-points, spin-polarised): 66 s on 4 vCPUs (AMD EPYC).", "Together these used 23 vCPU-minutes."]}}